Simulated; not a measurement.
{"formula": "K5CuP2", "space_group": "R-3m", "property": "spin–orbit splittings at the band edges", "method": {"name": "r²SCAN with spin–orbit coupling", "program": "dft", "known_error": "In our tests on 11 semiconductors with no atom heavier than tellurium, r²SCAN's split-off energies were typically 5% under the measured ones (in Carrier and Wei, arXiv:cond-mat/0403409), while its gaps are usually too narrow, and its spin splittings have had only one test against measurement (Sakano et al., arXiv:1205.3005)."}, "notes": ["The bands, and so the gap, were made self-consistent with spin–orbit coupling, with no atom moved.", "The crystal has an inversion, which with time reversal keeps every level twofold, so no band's spins are split.", "Coordinates of k are in the reciprocal axes of the conventional cell.", "The remaining notes are on the crystal's structure and ground state.", "The gap in r²SCAN+rVV10 is typically 20 to 30% too narrow, by our tests."], "structure": {"cell": {"a": 5.544, "c": 25.505}, "sites": [["K", "3a", 0, 0, 0], ["K", "6c", 0, 0, 0.136], ["K", "6c", 0, 0, 0.2832], ["Cu", "3b", 0, 0, 0.5], ["P", "6c", 0, 0, 0.4134]], "relaxed_in": "r²SCAN+rVV10", "starting_structure": "a calculated one from the Alexandria database"}, "values": {"r²SCAN_gap_without_the_coupling_eV": 1.49, "r²SCAN_gap_with_the_coupling_eV": 1.48, "valence_top_at": "zone-boundary point k = (0, 0, 1.5)", "conduction_bottom_at": "Γ", "valence_spin_splitting_meV": 0, "valence_spin_splitting_coefficient_α_eV_Å": 0, "conduction_spin_splitting_meV": 0, "conduction_spin_splitting_coefficient_α_eV_Å": 0}, "ground_state": {"method": "r²SCAN+rVV10", "program": "dft", "energy_above_hull_meV_per_atom": 0, "magnetic_order": "none"}, "notes_on_the_results": {"notes": ["Without the coupling, neither edge is a threefold level that lies clear of the other bands, so no split-off energy is given."]}, "run_times": {"this_property": ["r²SCAN single point, 2 runs (8 atoms): 6 s (49 k-points) and 10 s (196 k-points) on 4 vCPUs (Intel Xeon).", "r²SCAN single point with band energies, 2 runs (8 atoms, 49 k-points): 7 s (bands at 9 k-points) and 9 s (bands at 36 k-points) on 4 vCPUs (Intel Xeon).", "r²SCAN+SOC single point with band energies (8 atoms, 49 k-points, with a search for the band edges over many further k-points): 9 s on 16 vCPUs (Intel Xeon).", "Together these used 4.5 vCPU-minutes."]}}